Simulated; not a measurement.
{"material": "amorphous Ge₂₄Te₄₄S₃₂", "nominal_atomic_percent": {"Ge": 24.0, "S": 32.0, "Te": 44.0}, "how_its_cells_were_made": "A learned potential (a NEP) cooled 6 melts of about 100 atoms (starting temperature 1200 K) at 0.7 K/ps, under 0.3 GPa, and another, PET-MAD, annealed them. VASP, in r²SCAN+rVV10 without spin, then relaxed each glass's atoms and volume at 0 K. The melts were cooled under a load, which was chosen to bring six trial glasses near their measured densities. So fast a quench leaves more disorder than a real glass has, and the composition may really crystallise or unmix.", "caution": "Some of these results are doubtful; see the notes after them.", "cell": "Number 2 of 6. One cell's values scatter about the glass's.", "atoms_in_the_cell": {"Ge": 24, "S": 32, "Te": 44}, "structure": {"method": "A learned potential's quench, last relaxed in r²SCAN+rVV10 by our DFT code.", "cubic_cell_side_angstrom": 14.694, "positions_angstrom": {"Ge": [[6.18, 13.7, 8.12], [3.03, 6.83, 11.32], [7.2, 8.94, 7.17], [7.96, 1.95, 1.06], [7.5, 2.85, 4.34], [6.5, 11.51, 4.9], [5.83, 4.69, 10.99], [1.43, 5.13, 1.66], [0.01, 8.28, 11.45], [9.53, 5.25, 9.19], [3.4, 2.84, 9.45], [4.55, 8.42, 8.35], [2.49, 13.56, 14.17], [1.15, 11.51, 11.12], [11.71, 3.88, 11.76], [9.37, 4.3, 1.77], [4.59, 13.25, 2.03], [0.56, 2.05, 0.59], [3.36, 13.45, 6.07], [10.09, 2.61, 6.79], [9.5, 13.76, 0.09], [10.59, 1.09, 12.17], [5.0, 1.79, 6.53], [12.82, 4.67, 0.5]], "S": [[11.38, 14.64, 13.93], [6.55, 1.58, 2.74], [1.21, 9.71, 9.86], [10.03, 2.18, 1.86], [9.0, 3.12, 8.67], [4.56, 8.29, 10.57], [9.07, 8.79, 8.3], [8.53, 4.8, 3.82], [4.51, 14.37, 14.69], [7.79, 0.41, 14.18], [7.55, 9.53, 5.04], [6.46, 1.21, 8.1], [5.84, 3.63, 5.59], [11.55, 5.43, 10.19], [12.46, 1.84, 11.11], [7.42, 12.96, 6.34], [10.92, 5.74, 1.16], [2.96, 2.21, 7.34], [7.62, 4.06, 0.39], [5.77, 10.31, 8.19], [8.86, 1.4, 5.37], [4.68, 0.24, 4.97], [4.01, 13.26, 8.23], [1.81, 7.75, 12.9], [4.22, 5.3, 12.45], [5.98, 7.07, 7.25], [9.84, 3.16, 12.73], [4.81, 4.52, 9.01], [13.2, 4.99, 13.01], [13.13, 2.57, 1.15], [1.75, 3.8, 14.59], [14.15, 6.2, 1.42]], "Te": [[12.16, 0.9, 7.36], [0.42, 9.47, 4.1], [3.43, 12.06, 12.25], [8.55, 11.61, 13.63], [6.58, 7.23, 0.02], [13.48, 3.47, 7.46], [2.23, 8.45, 7.15], [7.93, 6.2, 11.03], [4.46, 6.73, 3.71], [2.88, 7.26, 1.56], [1.73, 1.21, 2.77], [0.8, 14.06, 5.6], [4.6, 10.43, 1.58], [0.18, 13.55, 9.81], [9.76, 13.47, 2.62], [1.57, 12.74, 1.84], [4.22, 1.16, 11.25], [8.39, 8.36, 1.72], [1.26, 3.75, 3.86], [7.33, 12.88, 10.34], [12.53, 0.11, 4.8], [13.63, 9.77, 1.82], [14.55, 10.66, 13.23], [10.99, 8.92, 4.7], [11.1, 9.5, 11.01], [0.64, 0.43, 13.23], [9.72, 14.23, 10.17], [10.65, 12.06, 7.72], [0.24, 12.1, 7.43], [12.01, 11.54, 12.59], [13.39, 12.52, 1.82], [2.67, 6.12, 5.69], [13.4, 7.76, 5.43], [10.05, 6.83, 7.15], [3.95, 11.14, 4.91], [6.62, 2.37, 11.7], [1.3, 6.04, 9.44], [7.2, 11.99, 2.33], [10.16, 9.65, 0.03], [11.44, 11.61, 5.11], [12.49, 10.28, 8.79], [5.31, 9.48, 13.76], [1.1, 3.5, 10.51], [11.59, 4.36, 5.58]]}}, "density": {"method": "The volume that VASP's r²SCAN+rVV10 gave after the learned potential's quench.", "known_error": "It was about 4% under the measured density in 32 chalcogenide glasses and films.", "g_per_cm3": 4.39}, "thermal_conductivity": {"method": "Calculated by the harmonic theory of Allen and Feldman, in r²SCAN+rVV10 without spin, by our plane-wave PAW DFT code. That relaxed the cell's atoms again at its volume, to 0.003 eV/Å, and found its force constants by perturbation theory, at 300 eV and Γ. They were interpolated to 4×4×4 wavevectors. The long-ranged forces of the Born charges are left out in this cell, and the levels there are smeared by 0.05 eV. A mode's diffusivity sums its couplings to the others by the heat flux, and we gave that sum's delta function a Gaussian's standard deviation of 0.42 meV, which is four spacings of the lower half of the modes. The modes have Bose–Einstein statistics, and the structure is frozen at every temperature. Anharmonicity, the long free paths of sound waves, any electrons' heat and a film's interfaces are left out.", "known_error": "It usually reads low, and it failed its check on changes. For about 35 chalcogenide glasses and films at room temperature, it gave a median of about 0.75 of the measured value, and 0.6 to 1.15 for eight in ten. Most bulk selenides read about 0.7, as did Ge₂Sb₂Te₅, the best-measured film, while one laboratory's films and two Te-rich glasses mostly read high. It followed the changes among bulk Ge–Ga–Se glasses, but among like tellurides it did worse than assuming none. Other temperatures are unchecked, and many such glasses soften or crystallise below 600 K.", "cautions": ["Some of these results are doubtful; see the notes after them."], "at_300_k_w_per_m_k": 0.124, "along_x_y_and_z_at_300_k_w_per_m_k": [0.125, 0.119, 0.128], "by_temperature_w_per_m_k": {"100 K": 0.113, "150 K": 0.119, "200 K": 0.122, "250 K": 0.123, "300 K": 0.124, "400 K": 0.125, "500 K": 0.125, "600 K": 0.126}, "notes_on_the_results": {"cautions": ["In this cell, some interpolated modes away from Γ are imaginary, and are left out.", "Its response to a field was very uneven, or off by over 10% by the program's estimate, so it was run again without the field."]}}, "notes_on_the_results": {"caution": ["Some or all of this glass's cells have partly unmixed, into domains about as wide as a cell. So the values can depend on the cell's size, and needn't be a uniform glass's. "]}, "run_times": ["r²SCAN+rVV10 relaxation, perturbation theory with a field and Allen–Feldman sums in our DFT code (100 atoms): 881 s on 16 vCPUs (AMD EPYC).", "r²SCAN+rVV10 relaxation, perturbation theory and Allen–Feldman sums in our DFT code (100 atoms): 844 s on 16 vCPUs (AMD EPYC)."]}